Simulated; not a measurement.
{"material": "amorphous Ge₃₀Se₅₂S₁₈", "family": "selector and phase-change alloys", "design": {"base": "Se", "second": "Ge", "second_percent": 30, "third": "S", "third_percent": 18, "fourth": null, "fourth_percent": 0}, "nominal_atomic_percent": {"Ge": 30.0, "S": 18.0, "Se": 52.0}, "method": "One cell of this glass, which learned potentials quenched from the melt and DFT then relaxed. One cell's values scatter about the glass's. The melts were cooled under a load, which was chosen to bring six trial glasses near their measured densities. So fast a quench leaves more disorder than a real glass has, and the composition may really crystallise or unmix. VASP then calculated the cells in r²SCAN+rVV10 at one k-point, without spin. A cell counts as relaxed if no force is over 0.15 eV/Å. A learned potential proposes how the ions follow a strain or a field, and directions in which it slides are pinned. That can leave one cell's modulus a fifth too high. The moduli are Voigt's averages, an upper bound. Neighbours are counted within 0.4 Å of the sum of their covalent radii but not across four-membered rings, and their means are over the atoms. The mean bond length averages each kind of bond's median. The formation energy is from the elements' crystals and molecules, whose runs had their own cutoff and k-meshes, with no correction. The electrons' responses are plain r²SCAN's. The spectrum is of independent electrons on a finer mesh, with the empty bands raised by HSE06's shift. Tauc's line is fitted where α is 100,000 to 400,000 per cm. The index is at 1550 nm, from that spectrum alone. The index leaves out the defects' absorption, below the Tauc gap or under 0.25 eV in r²SCAN. A nearly gapless cell's index can be a fifth from the others'.", "check_against_measurements": {"summary": "Against measurements on chalcogenide films and glasses, this method's mean error, and its root-mean-square error in a change, were: density 3% low and 4% (32 cases, and 1 with no value); Young's modulus 14% low and 20% (32 cases); index 7% high and 11% (18 cases); dielectric constant κ 4% high and 24% (8 cases, and 2 with no value); Tauc gap 22% low and 29% (27 cases). Over amorphous materials of all sorts, they were 1% high and 2% for 50 bond lengths, and 1% high and 13% for 53 coordination numbers. Between like materials the Tauc gap did no better than predicting no change. There were too few cases to judge dielectric constant κ. No formation energy or thermal conductivity was compared.", "properties": {"density": {"bar": "met", "least_change_taken_as_resolved": "10%"}, "Young's modulus": {"bar": "missed, with an error in a change of 20%, against a bar of 13% and 44% for predicting no change", "least_change_taken_as_resolved": "22%"}, "refractive index": {"bar": "missed, with an error in a change of 11%, against a bar of 3.5% and 22% for predicting no change", "least_change_taken_as_resolved": "13%"}, "mean bond length": {"bar": "missed, with an error in a change of 2.7% among films, against a bar of 2% and 22% for predicting no change", "least_change_taken_as_resolved": "4%"}, "mean coordination number": {"bar": "missed, with an error in a change of 13% (15% among films), against a bar of 10% and 69% for predicting no change", "least_change_taken_as_resolved": "17%"}}, "failed": {"Tauc gap, between like materials": "an error in a change of 29%, against a bar of 9% and 24% for predicting no change"}}, "atoms_in_the_cell": {"Ge": 30, "S": 18, "Se": 52}, "density_g_per_cm3": 3.755, "youngs_modulus_gpa": 15.525, "mean_coordination": 2.6, "mean_bond_length_angstrom": 2.338, "formation_energy_ev_per_atom": -0.196, "static_dielectric_constant": 7.427, "refractive_index": 2.341, "tauc_gap_ev": 1.528, "bulk_modulus_gpa": 11.078, "shear_modulus_gpa": 6.129, "electronic_dielectric_constant": 5.433, "hse06_gap_between_levels_at_gamma_ev": 1.309, "failures": [], "structure_from_the_learned_potential": {"cubic_cell_side_angstrom": 14.395, "positions_angstrom": {"Ge": [[2.373, 1.832, 14.05], [13.858, 4.828, 8.217], [0.488, 6.937, 10.729], [13.033, 3.484, 3.302], [10.136, 5.556, 7.806], [10.356, 4.078, 4.589], [8.19, 6.792, 0.46], [8.256, 8.443, 9.005], [7.298, 3.74, 6.484], [3.04, 9.152, 2.584], [10.51, 13.682, 5.059], [5.11, 11.302, 0.538], [14.104, 12.505, 9.988], [13.962, 9.377, 12.074], [12.627, 14.296, 2.935], [7.278, 6.415, 12.059], [14.384, 8.336, 1.022], [5.905, 0.536, 13.707], [6.519, 11.388, 9.531], [4.191, 5.249, 5.982], [7.346, 3.504, 14.277], [10.792, 13.433, 8.576], [3.135, 11.853, 9.698], [8.683, 11.184, 6.725], [8.098, 11.181, 0.288], [0.912, 4.856, 0.947], [10.829, 8.836, 1.414], [11.052, 11.966, 1.075], [2.115, 3.385, 7.921], [4.16, 1.714, 6.009]], "S": [[3.65, 3.466, 4.74], [2.825, 3.738, 0.761], [0.546, 4.012, 6.481], [2.479, 11.964, 11.867], [11.479, 10.498, 2.722], [8.978, 7.955, 2.207], [8.307, 10.264, 10.306], [2.461, 1.271, 7.421], [6.021, 2.144, 0.99], [12.225, 3.151, 5.363], [13.991, 10.153, 14.15], [12.79, 13.308, 0.891], [10.12, 6.075, 5.63], [13.034, 7.337, 11.91], [6.511, 11.345, 13.15], [1.428, 6.9, 0.078], [10.551, 0.646, 3.261], [7.611, 4.97, 1.551]], "Se": [[1.188, 11.538, 8.4], [0.098, 1.876, 13.261], [7.826, 8.948, 6.714], [9.067, 13.23, 0.921], [12.599, 10.839, 10.796], [4.413, 14.279, 4.559], [0.05, 7.067, 8.409], [10.282, 10.201, 13.817], [5.831, 13.198, 10.911], [6.445, 5.814, 5.714], [10.972, 4.146, 2.302], [2.874, 7.018, 5.2], [13.004, 14.259, 8.88], [6.364, 4.23, 12.219], [3.959, 1.442, 12.401], [4.579, 9.994, 9.416], [3.717, 6.896, 2.965], [9.542, 6.507, 12.899], [1.067, 13.636, 11.578], [8.422, 4.113, 8.519], [8.816, 12.095, 4.538], [8.439, 2.712, 4.704], [1.767, 4.986, 11.324], [6.712, 10.476, 2.093], [6.32, 7.751, 13.786], [14.3, 1.547, 2.761], [10.424, 7.478, 9.17], [1.735, 8.838, 11.263], [9.954, 2.689, 11.666], [4.297, 10.432, 4.152], [10.879, 11.228, 7.685], [9.643, 13.443, 10.682], [9.944, 0.573, 6.986], [11.736, 4.001, 8.656], [12.768, 12.919, 4.863], [4.55, 13.624, 1.168], [3.319, 9.818, 0.287], [6.04, 1.955, 7.399], [2.248, 13.387, 4.507], [3.788, 4.974, 8.31], [2.248, 14.154, 0.945], [7.012, 12.58, 7.567], [0.711, 9.329, 3.058], [4.31, 13.869, 9.25], [9.478, 2.423, 13.922], [0.69, 3.419, 9.958], [12.371, 7.101, 1.304], [13.533, 3.893, 14.065], [6.541, 7.03, 9.867], [2.651, 11.321, 5.554], [0.327, 5.159, 3.228], [8.579, 1.125, 10.598]]}}, "structure_relaxed_by_dft": {"cubic_cell_side_angstrom": 14.478, "positions_angstrom": {"Ge": [[2.227, 1.846, 14.117], [13.88, 4.89, 8.35], [0.445, 7.119, 10.905], [13.064, 3.434, 3.33], [10.156, 5.555, 7.912], [10.417, 4.065, 4.659], [8.267, 6.804, 0.32], [8.323, 8.51, 9.107], [7.313, 3.753, 6.529], [3.064, 9.279, 2.74], [10.605, 13.653, 5.002], [5.036, 11.385, 0.613], [14.331, 12.697, 10.072], [14.139, 9.62, 12.34], [12.551, 14.285, 2.72], [7.272, 6.404, 12.038], [0.098, 8.35, 1.144], [5.727, 0.497, 13.834], [6.665, 11.515, 9.659], [4.196, 5.316, 6.095], [7.299, 3.473, 14.273], [11.005, 13.426, 8.544], [3.277, 11.999, 9.841], [8.822, 11.2, 6.797], [7.995, 10.644, 0.151], [0.886, 4.864, 1.009], [11.034, 8.857, 1.141], [11.097, 11.878, 0.667], [2.095, 3.496, 8.039], [4.092, 1.756, 6.123]], "S": [[3.586, 3.535, 4.877], [2.757, 3.678, 0.815], [0.503, 4.091, 6.594], [2.566, 12.281, 11.979], [11.48, 10.554, 2.476], [9.146, 7.981, 1.982], [8.426, 10.322, 10.426], [2.426, 1.36, 7.599], [5.952, 2.184, 0.971], [12.285, 3.112, 5.415], [14.436, 10.246, 14.442], [12.776, 13.394, 0.672], [10.169, 6.059, 5.729], [13.125, 7.612, 12.124], [6.189, 11.376, 13.252], [1.542, 6.884, 0.219], [10.476, 0.501, 3.187], [7.726, 4.956, 1.423]], "Se": [[1.316, 11.589, 8.568], [14.437, 1.988, 13.317], [7.951, 8.968, 6.807], [9.08, 12.938, 0.341], [12.816, 11.252, 11.194], [4.192, 14.467, 4.562], [14.46, 7.131, 8.573], [11.003, 10.009, 13.548], [6.056, 13.447, 10.926], [6.457, 5.829, 5.753], [11.015, 4.178, 2.365], [2.86, 7.087, 5.344], [13.208, 14.293, 8.736], [6.391, 4.195, 12.166], [3.847, 1.484, 12.487], [4.709, 10.128, 9.641], [3.782, 7.026, 3.148], [9.552, 6.487, 12.801], [1.258, 13.989, 11.481], [8.397, 4.142, 8.593], [8.926, 12.025, 4.58], [8.495, 2.709, 4.783], [1.692, 5.145, 11.495], [6.56, 10.938, 2.278], [6.313, 7.704, 13.782], [14.229, 1.503, 2.639], [10.456, 7.446, 9.317], [1.762, 8.992, 11.365], [10.213, 2.613, 11.883], [4.22, 10.701, 4.262], [11.032, 11.192, 7.738], [9.855, 13.526, 10.63], [10.11, 0.465, 6.957], [11.768, 3.998, 8.757], [12.854, 12.928, 4.664], [4.312, 13.719, 1.222], [3.376, 9.725, 0.438], [6.057, 1.953, 7.423], [2.045, 13.556, 4.66], [3.816, 5.032, 8.434], [2.046, 14.246, 0.863], [7.118, 12.586, 7.596], [0.733, 9.333, 3.225], [4.479, 13.995, 9.279], [9.233, 2.075, 13.926], [0.687, 3.552, 10.091], [12.581, 7.119, 1.48], [13.555, 4.02, 14.174], [6.57, 7.081, 9.853], [2.491, 11.458, 5.657], [0.319, 5.077, 3.309], [9.076, 1.247, 10.359]]}}, "run_times": ["melt and quench on a learned NEP in LAMMPS, and an anneal on PET-MAD-S 1.6, 6 runs (100 atoms): 994 to 1,349 s each on 4 vCPUs (AMD EPYC).", "r²SCAN+rVV10 relaxation in VASP, 6 runs (100 atoms): 357 to 2,075 s each on 16 vCPUs (AMD EPYC).", "r²SCAN response to a field in VASP, 4 runs (100 atoms): 1,412 to 3,936 s each on 16 vCPUs (AMD EPYC, Intel Xeon).", "r²SCAN+rVV10 force constants in VASP, 4 runs (100 atoms): 561 to 956 s each on 16 vCPUs (AMD EPYC, Intel Xeon).", "r²SCAN+rVV10 elastic constants in VASP, 6 runs (100 atoms): 943 to 1,672 s each on 16 vCPUs (AMD EPYC).", "HSE06 levels in VASP, 4 runs (100 atoms): 237 to 318 s each on 16 vCPUs (AMD EPYC).", "r²SCAN optical spectrum in VASP, 4 runs (100 atoms): 472 to 856 s each on 16 vCPUs (AMD EPYC, Intel Xeon)."]}